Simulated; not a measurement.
{"material": "amorphous C₄₈N₂₂Si₁₆H₁₄ at 2.307 g/cm³", "family": "covalent amorphous films", "design": {"base": "C", "second": "N", "second_percent": 22, "third": "H", "third_percent": 14, "fourth": "Si", "fourth_percent": 16, "packing": 76}, "nominal_atomic_percent": {"C": 48.0, "H": 14.0, "N": 22.0, "Si": 16.0}, "method": "One cell of this glass, which learned potentials quenched from the melt and DFT then relaxed. One cell's values scatter about the glass's. Springs hindered gas molecules from forming while it was hot, and where there is Si they also hinder any O from bonding to C or H. The density is an input. So fast a quench leaves far more dangling bonds than a real film has, and the composition may really crystallise or unmix. VASP then calculated the cells in r²SCAN+rVV10 at one k-point, without spin. A cell counts as relaxed if no force is over 0.15 eV/Å. A learned potential proposes how the ions follow a strain or a field, and directions in which it slides are pinned. That can leave one cell's modulus a fifth too high. The moduli are Voigt's averages, an upper bound. Neighbours are counted within 0.4 Å of the sum of their covalent radii but not across four-membered rings, and their means are over the atoms other than hydrogen. The mean bond length averages each kind of bond's median, and leaves out bonds to hydrogen. The formation energy is from the elements' crystals and molecules, whose runs had their own cutoff and k-meshes, with no correction. The electrons' responses are plain r²SCAN's. The spectrum is of independent electrons on a finer mesh, with the empty bands raised by HSE06's shift. The index is at 633 nm, from ε∞ in a finite field, with that spectrum's dispersion. A defect's absorption can pull a cell's index below √ε∞.", "check_against_measurements": {"summary": "Against measurements on deposited films, at their measured densities, this method's mean error, and its root-mean-square error in a change, were: Young's modulus 15% high and 31% (9 cases, and 4 with no value); index 31% high and 76% (10 cases, and 7 with no value); dielectric constant κ 4% low and 23% (13 cases, and 1 with no value). Over amorphous materials of all sorts, they were 1% high and 2% for 50 bond lengths, and 1% high and 13% for 53 coordination numbers. The index did no better than predicting no change. No formation energy or thermal conductivity was compared.", "properties": {"Young's modulus": {"bar": "missed, with an error in a change of 31%, against a bar of 22% and 143% for predicting no change", "least_change_taken_as_resolved": "37%"}, "dielectric constant κ": {"bar": "missed, with an error in a change of 23%, against a bar of 15% and 40% for predicting no change", "least_change_taken_as_resolved": "27%"}, "mean bond length": {"bar": "missed, with an error in a change of 2.7% among films, against a bar of 2% and 22% for predicting no change", "least_change_taken_as_resolved": "4%"}, "mean coordination number": {"bar": "missed, with an error in a change of 13% (15% among films), against a bar of 10% and 69% for predicting no change", "least_change_taken_as_resolved": "17%"}}, "failed": {"refractive index": "an error in a change of 76%, against a bar of 3.5% and 18% for predicting no change"}}, "atoms_in_the_cell": {"C": 53, "H": 16, "N": 24, "Si": 18}, "density_g_per_cm3": 2.307, "youngs_modulus_gpa": 140.477, "mean_coordination": 3.158, "mean_bond_length_angstrom": 1.581, "formation_energy_ev_per_atom": -0.055, "pressure_gpa": 3.829, "bulk_modulus_gpa": 94.42, "shear_modulus_gpa": 56.099, "hse06_gap_between_levels_at_gamma_ev": 0.878, "failures": ["It gave no response to a field. Its ε∞ was very uneven or far too large, as a level in the gap can make it, and is left out."], "structure_from_the_learned_potential": {"cubic_cell_side_angstrom": 10.246, "positions_angstrom": {"C": [[6.703, 3.363, 2.059], [1.388, 5.628, 9.805], [5.978, 0.992, 2.028], [7.213, 4.394, 7.819], [6.517, 0.542, 9.839], [5.592, 0.542, 0.71], [0.861, 7.787, 8.749], [6.984, 2.079, 1.78], [4.366, 0.128, 0.32], [2.148, 3.125, 5.673], [0.176, 8.889, 8.286], [7.87, 0.962, 10.009], [10.092, 1.379, 9.205], [6.209, 7.702, 6.808], [2.426, 8.705, 7.2], [0.939, 3.263, 10.216], [9.285, 9.385, 5.426], [6.963, 6.568, 7.25], [3.695, 8.643, 6.54], [0.686, 1.546, 8.143], [2.595, 5.489, 9.088], [8.357, 6.309, 7.03], [0.256, 7.515, 5.777], [8.962, 0.497, 9.235], [8.423, 8.489, 6.186], [0.517, 6.742, 9.632], [8.577, 4.822, 7.295], [5.047, 5.512, 8.361], [8.325, 7.134, 10.238], [9.524, 6.301, 10.144], [4.593, 7.635, 0.213], [0.473, 8.983, 5.699], [9.457, 2.079, 1.237], [4.061, 6.967, 1.167], [9.149, 7.277, 6.413], [4.722, 7.662, 6.987], [3.084, 0.255, 0.934], [0.531, 4.553, 0.049], [8.417, 8.537, 9.792], [0.696, 0.785, 6.929], [0.946, 9.497, 7.096], [2.135, 7.68, 8.102], [6.36, 5.499, 7.987], [5.762, 0.227, 8.731], [4.551, 9.759, 9.233], [8.14, 1.69, 0.95], [0.039, 2.181, 0.127], [2.952, 6.578, 8.29], [7.084, 8.744, 6.369], [4.281, 6.576, 7.804], [5.093, 8.372, 9.519], [0.99, 6.757, 4.927], [9.196, 9.326, 8.971]], "H": [[7.432, 4.102, 1.729], [7.481, 6.62, 9.757], [4.693, 3.468, 5.768], [7.102, 7.702, 2.721], [7.686, 9.098, 0.098], [1.432, 2.32, 8.202], [7.874, 10.002, 3.407], [5.106, 1.398, 2.53], [1.508, 1.162, 6.321], [2.384, 9.667, 0.809], [1.893, 3.079, 9.742], [8.029, 7.17, 1.045], [9.118, 9.105, 4.372], [9.39, 4.625, 8.001], [6.038, 8.085, 9.078], [3.701, 9.792, 8.571]], "N": [[5.781, 0.726, 7.456], [0.611, 5.483, 4.695], [2.642, 1.278, 1.547], [7.756, 1.406, 5.569], [6.221, 8.215, 2.708], [3.665, 8.011, 3.805], [5.5, 10.134, 4.635], [1.874, 6.026, 2.49], [4.189, 2.721, 8.823], [1.7, 3.791, 6.509], [2.823, 0.463, 4.571], [1.526, 3.261, 2.677], [5.341, 5.672, 3.382], [9.547, 3.971, 3.336], [1.189, 8.892, 2.912], [4.619, 2.47, 5.961], [6.747, 3.208, 7.442], [9.518, 5.041, 0.315], [6.444, 3.941, 4.732], [8.163, 6.227, 4.187], [0.089, 1.198, 4.064], [3.57, 4.156, 0.923], [8.795, 4.038, 6.053], [4.039, 2.919, 3.405]], "Si": [[4.83, 7.228, 2.834], [6.709, 5.587, 4.379], [9.431, 0.917, 5.522], [1.955, 7.536, 3.474], [2.786, 5.688, 1.098], [1.217, 10.039, 4.103], [3.946, 9.398, 4.848], [3.412, 2.075, 4.799], [9.21, 4.97, 4.651], [6.443, 9.843, 3.197], [5.164, 2.355, 7.575], [7.422, 3.042, 5.817], [3.02, 2.864, 1.981], [5.434, 3.889, 3.285], [3.976, 4.253, 9.378], [10.222, 2.476, 2.887], [6.517, 0.195, 5.997], [0.921, 4.753, 3.182]]}}, "structure_relaxed_by_dft": {"cubic_cell_side_angstrom": 10.246, "positions_angstrom": {"C": [[6.728, 3.37, 2.1], [1.256, 5.45, 9.572], [5.982, 1.0, 2.086], [7.283, 4.386, 7.822], [6.475, 0.55, 9.897], [5.536, 0.594, 0.76], [0.856, 7.672, 8.715], [6.996, 2.078, 1.827], [4.299, 0.216, 0.364], [2.127, 3.132, 5.656], [0.236, 8.828, 8.328], [7.852, 0.885, 10.077], [10.012, 1.256, 9.212], [6.239, 7.649, 6.806], [2.476, 8.576, 7.214], [0.928, 3.127, 10.097], [9.339, 9.505, 5.608], [7.035, 6.565, 7.307], [3.739, 8.56, 6.548], [0.597, 1.496, 8.046], [2.638, 5.454, 9.267], [8.43, 6.318, 7.032], [0.286, 7.597, 5.755], [8.921, 0.38, 9.273], [8.454, 8.537, 6.274], [0.417, 6.549, 9.449], [8.645, 4.82, 7.254], [5.111, 5.478, 8.437], [8.317, 7.04, 0.049], [9.434, 6.131, 10.04], [4.562, 7.757, 0.205], [0.528, 9.091, 5.768], [9.464, 2.034, 1.231], [4.137, 7.004, 1.153], [9.203, 7.322, 6.421], [4.763, 7.579, 6.984], [3.029, 0.28, 0.98], [0.466, 4.398, 10.131], [8.35, 8.394, 9.687], [1.246, 0.655, 7.235], [1.133, 9.441, 7.188], [2.155, 7.55, 8.111], [6.444, 5.491, 8.066], [5.729, 0.267, 8.783], [4.467, 9.89, 9.244], [8.145, 1.654, 0.985], [0.008, 2.059, 0.075], [3.011, 6.513, 8.374], [7.103, 8.737, 6.394], [4.326, 6.502, 7.857], [4.983, 8.483, 9.475], [0.985, 6.861, 4.86], [9.183, 9.207, 8.948]], "H": [[7.466, 4.106, 1.77], [7.352, 6.547, 10.098], [4.724, 3.49, 5.795], [7.135, 7.7, 2.728], [7.523, 8.941, 10.116], [0.781, 2.549, 7.846], [7.912, 9.962, 3.463], [5.134, 1.409, 2.626], [1.888, 1.104, 6.498], [2.33, 9.691, 0.829], [1.891, 2.932, 9.636], [8.299, 7.187, 1.145], [9.165, 9.227, 4.534], [9.48, 4.57, 7.917], [5.863, 8.148, 8.949], [3.618, 9.989, 8.577]], "N": [[5.812, 0.727, 7.48], [0.593, 5.586, 4.608], [2.599, 1.292, 1.64], [7.595, 1.459, 5.433], [6.256, 8.22, 2.733], [3.634, 8.062, 3.735], [5.488, 10.101, 4.644], [1.831, 6.112, 2.324], [4.244, 2.696, 8.874], [1.623, 3.837, 6.433], [2.846, 0.48, 4.615], [1.541, 3.353, 2.645], [5.305, 5.714, 3.378], [9.548, 4.039, 3.268], [1.151, 9.013, 2.916], [4.634, 2.49, 6.005], [6.802, 3.197, 7.457], [9.433, 4.87, 0.199], [6.377, 4.042, 4.772], [8.141, 6.286, 4.151], [0.086, 1.289, 4.057], [3.682, 4.136, 1.008], [8.792, 4.055, 5.972], [4.045, 2.932, 3.459]], "Si": [[4.841, 7.27, 2.809], [6.672, 5.682, 4.38], [9.188, 0.991, 5.24], [1.927, 7.618, 3.372], [2.907, 5.7, 1.03], [1.238, 10.093, 4.16], [3.939, 9.373, 4.857], [3.441, 2.087, 4.84], [9.203, 5.033, 4.589], [6.464, 9.837, 3.218], [5.198, 2.349, 7.605], [7.367, 3.114, 5.79], [3.045, 2.872, 2.033], [5.418, 3.931, 3.284], [4.027, 4.202, 9.468], [0.006, 2.559, 2.813], [6.46, 0.165, 6.02], [0.907, 4.852, 3.095]]}}, "run_times": ["melt and quenches on learned NEPs in LAMMPS, and an anneal on PET-MAD-S 1.6, 6 runs (110 to 112 atoms): 4,002 to 4,963 s each on 4 vCPUs (AMD EPYC).", "r²SCAN+rVV10 relaxation in VASP, 5 runs (110 to 112 atoms): 333 to 860 s each on 16 vCPUs (AMD EPYC, Intel Xeon).", "r²SCAN response to a field in VASP, 2 runs (111 to 112 atoms): 1,338 to 2,068 s each on 16 vCPUs (AMD EPYC).", "r²SCAN response to a field in VASP (again, by damped steps, as the Born charges had missed their sum rule) (111 atoms): 7,340 s on 16 vCPUs (AMD EPYC).", "r²SCAN+rVV10 force constants in VASP (111 atoms): 674 s on 16 vCPUs (AMD EPYC).", "r²SCAN+rVV10 elastic constants in VASP, 5 runs (110 to 112 atoms): 489 to 1,295 s each on 16 vCPUs (AMD EPYC, Intel Xeon).", "HSE06 levels in VASP, 4 runs (110 to 112 atoms): 98 to 548 s each on 16 vCPUs (AMD EPYC).", "r²SCAN optical spectrum in VASP, 4 runs (110 to 112 atoms): 243 to 468 s each on 16 vCPUs (AMD EPYC, Intel Xeon).", "r²SCAN response to a field in VASP (again, by damped steps, as the Born charges had missed their sum rule), with no result: 8,709 s on 16 vCPUs (Intel Xeon).", "r²SCAN response to a field in VASP, with no result, 2 runs: 37 to 4,672 s each on 16 vCPUs (AMD EPYC, Intel Xeon)."]}